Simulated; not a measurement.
{"material": "Co(0001) on V-ended V₂AlC(0001) (211 MAX structure)", "family": "metal films on ceramics with which they would react", "design": {"metal": "Co(0001)", "substrate": "V2AlC(0001):V"}, "interface": "Co(0001) on V-ended V₂AlC(0001) (211 MAX structure)", "metal_structure": "hcp", "model": "A clean film on a clean face, at 0 K. It is strained to a common cell with at least six of its atoms to a layer, and never to a smaller one or a multiple of that, even where the two lattices match, so it usually meets the face at many different sites. The work of adhesion is the work to part them, or twice the metal's surface energy if that is less. The contact angle follows from it by the Young–Dupré equation.", "method": "r²SCAN+rVV10 with PAW at 450 eV, in the DFT code. The learned potential PET-MAD searched for the face's reconstruction and the film's placing, and DFT relaxed the lowest that it found, with the ceramic's lower half held and the film's outer layers rigid. There is no dipole correction. Each material's crystal and surface energy, and an insulator's band edges, were calculated once beforehand, and aren't among this design's timed runs.", "check_against_measurements": {"summary": "This method failed its check. On 45 pairs that would react, changes in the work of adhesion were 1.3 J/m² from those of liquid drops, mostly read at second hand, where 0.45 was allowed and predicting none gives 0.94. Under half of the large changes had the right sign. The drops' works were divided by 0.78, for temperature. A real drop lies on the products of its reaction, while this film lies on the unreacted crystal. The angle was not scored, and the height and any barrier are unchecked.", "properties": {}}, "known_limit": "The work to part is the strained film's, while the metal's surface energy is the unstrained one. The contact angle, the cap on the work of adhesion and any interface energy therefore mix the two, and may be biased where the strain changes the film's area by over 5%, as it does in this cell. The size of that bias wasn't calculated.", "warnings": ["This face's ending names its highest atoms, or an ionic crystal's highest cation, which needn't make up its whole outer plane.", "The pair was screened for reactions by a potential with no spin, which can miss this metal's."], "work_of_adhesion_J_per_m2": 5.1, "work_to_part_J_per_m2": 5.13, "work_to_part_before_sides_relax_J_per_m2": 5.38, "work_to_part_by_PET_MAD_J_per_m2": 6.12, "given_back_as_sides_relax_J_per_m2": {"film": 0.15, "ceramic": 0.1}, "contact_angle_degrees": 0, "metal_surface_energy_J_per_m2": 2.55, "ceramic_surface_energy_mean_of_both_faces_J_per_m2": 2.72, "first_layer_above_highest_ceramic_atom_angstrom": 2.1, "first_layer_to_nearest_ceramic_atom": {"Co–Al": {"least_angstrom": 6.61, "mean_angstrom": 6.63, "film_atoms": 9, "film_atoms_near_the_least": 9, "near_means_within_angstrom": 0.35}, "Co–V": {"least_angstrom": 2.3, "mean_angstrom": 2.43, "film_atoms": 9, "film_atoms_near_the_least": 9, "near_means_within_angstrom": 0.35}, "Co–C": {"least_angstrom": 3.27, "mean_angstrom": 3.42, "film_atoms": 9, "film_atoms_near_the_least": 9, "near_means_within_angstrom": 0.35}}, "in_the_top_angstrom_of_a_cell_of_the_bare_face": "1 V", "area_angstrom2": 50.3, "film_principal_strains": [0.0306, 0.0306], "angle_as_laid_between_film_shortest_in_plane_bond_and_face_shortest_repeat_degrees": 19.1, "k_mesh": [4, 4, 1], "crystals": ["V₂AlC is indexed in P63/mmc, with a = 2.880 Å, c = 13.098 Å, as DFT relaxed it. It started from the Materials Project's entry mp-1025497, which PET-MAD relaxed first."], "structure_relaxed_by_PET_MAD": {"cell_angstrom": [[-5.76, -4.988, 0.0], [1.44, -7.482, 0.0], [0.0, 0.0, 29.821]], "elements": ["Al", "Al", "Al", "Al", "Al", "Al", "Al", "V", "V", "V", "V", "V", "V", "V", "C", "C", "C", "C", "C", "C", "C", "V", "V", "V", "V", "V", "V", "V", "Al", "Al", "Al", "Al", "Al", "Al", "Al", "V", "V", "V", "V", "V", "V", "V", "C", "C", "C", "C", "C", "C", "C", "V", "V", "V", "V", "V", "V", "V", "Co", "Co", "Co", "Co", "Co", "Co", "Co", "Co", "Co", "Co", "Co", "Co", "Co", "Co", "Co", "Co", "Co", "Co", "Co", "Co", "Co", "Co", "Co", "Co", "Co", "Co", "Co", "Co", "Co", "Co", "Co", "Co", "Co", "Co", "Co", "Co"], "positions_angstrom": [[-2.879, -8.315, 5.5], [-4.319, -5.821, 5.5], [-1.439, -5.821, 5.5], [-2.879, -3.327, 5.5], [0.001, -3.327, 5.5], [0.001, -8.315, 5.5], [-4.319, -10.809, 5.5], [-1.44, -9.145, 7.651], [-2.88, -6.651, 7.651], [-0.0, -6.651, 7.651], [-1.44, -4.157, 7.651], [-4.32, -9.145, 7.651], [-0.0, -1.663, 7.651], [-4.32, -4.157, 7.651], [-2.88, -9.977, 8.779], [-4.32, -7.482, 8.779], [-1.44, -7.482, 8.779], [-2.88, -4.988, 8.779], [-0.0, -4.988, 8.779], [-1.44, -2.494, 8.779], [-0.0, -0.0, 8.779], [-2.88, -8.314, 9.905], [-4.32, -5.82, 9.905], [-1.44, -5.82, 9.905], [-2.88, -3.326, 9.905], [0.0, -3.326, 9.905], [0.0, -8.314, 9.905], [-4.32, -10.808, 9.905], [-1.445, -9.145, 12.074], [-2.884, -6.656, 12.071], [0.0, -6.65, 12.071], [-1.446, -4.155, 12.071], [-4.323, -9.147, 12.074], [-0.004, -1.663, 12.072], [-4.322, -4.157, 12.074], [-2.892, -8.322, 14.258], [-4.321, -5.828, 14.238], [-1.443, -5.821, 14.246], [-2.884, -3.316, 14.257], [-0.009, -3.325, 14.239], [0.001, -8.311, 14.238], [-4.313, -10.814, 14.257], [-2.884, -9.978, 15.398], [-4.333, -7.502, 15.369], [-1.452, -7.467, 15.344], [-2.867, -4.991, 15.344], [-0.015, -5.004, 15.343], [-1.455, -2.478, 15.368], [0.016, 0.001, 15.367], [-1.445, -9.093, 16.531], [-2.911, -6.641, 16.515], [-0.001, -6.678, 16.514], [-1.423, -4.141, 16.514], [-4.368, -9.177, 16.53], [-0.004, -1.662, 16.511], [-4.278, -4.18, 16.531], [-5.358, -13.088, 18.463], [-5.857, -10.448, 18.488], [-4.732, -15.536, 18.463], [-3.576, -11.23, 18.524], [-3.658, -8.761, 18.529], [-2.923, -13.767, 18.463], [-7.239, -14.92, 18.526], [-7.595, -12.168, 18.492], [-6.771, -17.283, 18.491], [-4.34, -14.128, 20.432], [-4.905, -11.66, 20.434], [-5.234, -9.109, 20.417], [-2.483, -12.423, 20.417], [-2.902, -9.972, 20.454], [-3.36, -7.39, 20.436], [-6.196, -15.851, 20.433], [-6.744, -13.373, 20.416], [-7.221, -10.803, 20.429], [-5.301, -13.018, 22.317], [-5.781, -10.524, 22.317], [-4.821, -15.512, 22.317], [-3.381, -11.355, 22.317], [-3.861, -8.861, 22.317], [-2.901, -13.849, 22.317], [-7.221, -14.68, 22.317], [-7.701, -12.186, 22.317], [-6.741, -17.174, 22.317], [-4.341, -14.126, 24.321], [-4.821, -11.632, 24.321], [-5.301, -9.138, 24.321], [-2.421, -12.464, 24.321], [-2.901, -9.969, 24.321], [-3.381, -7.475, 24.321], [-6.261, -15.789, 24.321], [-6.741, -13.295, 24.321], [-7.221, -10.801, 24.321]]}, "structure_relaxed_by_DFT": {"cell_angstrom": [[-5.76, -4.988, 0.0], [1.44, -7.482, 0.0], [0.0, 0.0, 29.821]], "elements": ["Al", "Al", "Al", "Al", "Al", "Al", "Al", "V", "V", "V", "V", "V", "V", "V", "C", "C", "C", "C", "C", "C", "C", "V", "V", "V", "V", "V", "V", "V", "Al", "Al", "Al", "Al", "Al", "Al", "Al", "V", "V", "V", "V", "V", "V", "V", "C", "C", "C", "C", "C", "C", "C", "V", "V", "V", "V", "V", "V", "V", "Co", "Co", "Co", "Co", "Co", "Co", "Co", "Co", "Co", "Co", "Co", "Co", "Co", "Co", "Co", "Co", "Co", "Co", "Co", "Co", "Co", "Co", "Co", "Co", "Co", "Co", "Co", "Co", "Co", "Co", "Co", "Co", "Co", "Co", "Co", "Co"], "positions_angstrom": [[-2.879, -8.315, 5.5], [-4.319, -5.821, 5.5], [-1.439, -5.821, 5.5], [-2.879, -3.327, 5.5], [0.001, -3.327, 5.5], [0.001, -8.315, 5.5], [-4.319, -10.809, 5.5], [-1.44, -9.145, 7.651], [-2.88, -6.651, 7.651], [-0.0, -6.651, 7.651], [-1.44, -4.157, 7.651], [-4.32, -9.145, 7.651], [-0.0, -1.663, 7.651], [-4.32, -4.157, 7.651], [-2.88, -9.977, 8.779], [-4.32, -7.482, 8.779], [-1.44, -7.482, 8.779], [-2.88, -4.988, 8.779], [-0.0, -4.988, 8.779], [-1.44, -2.494, 8.779], [-0.0, -0.0, 8.779], [-2.88, -8.314, 9.905], [-4.32, -5.82, 9.905], [-1.44, -5.82, 9.905], [-2.88, -3.326, 9.905], [0.0, -3.326, 9.905], [0.0, -8.314, 9.905], [-4.32, -10.808, 9.905], [-1.441, -9.142, 12.055], [-2.881, -6.656, 12.051], [0.007, -6.648, 12.051], [-1.444, -4.151, 12.051], [-4.32, -9.146, 12.055], [0.001, -1.662, 12.051], [-4.317, -4.156, 12.055], [-2.888, -8.324, 14.217], [-4.316, -5.826, 14.202], [-1.439, -5.819, 14.204], [-2.884, -3.311, 14.217], [-0.007, -3.323, 14.203], [0.006, -8.306, 14.203], [-4.305, -10.81, 14.216], [-2.878, -9.975, 15.376], [-4.326, -7.501, 15.339], [-1.447, -7.465, 15.311], [-2.862, -4.988, 15.31], [-0.009, -5.001, 15.31], [-1.452, -2.478, 15.338], [0.02, 0.005, 15.338], [-1.435, -9.079, 16.47], [-2.902, -6.642, 16.453], [0.005, -6.672, 16.453], [-1.422, -4.142, 16.452], [-4.375, -9.178, 16.468], [0.001, -1.662, 16.441], [-4.266, -4.19, 16.468], [-5.33, -13.071, 18.546], [-5.81, -10.416, 18.556], [-4.746, -15.516, 18.545], [-3.558, -11.256, 18.616], [-3.68, -8.741, 18.621], [-2.914, -13.784, 18.545], [-7.207, -14.89, 18.621], [-7.578, -12.204, 18.558], [-6.801, -17.26, 18.556], [-4.329, -14.122, 20.501], [-4.878, -11.682, 20.532], [-5.23, -9.147, 20.516], [-2.432, -12.399, 20.515], [-2.894, -9.965, 20.561], [-3.382, -7.388, 20.535], [-6.174, -15.817, 20.534], [-6.771, -13.342, 20.517], [-7.212, -10.797, 20.51], [-5.293, -13.015, 22.519], [-5.773, -10.521, 22.519], [-4.813, -15.509, 22.519], [-3.373, -11.352, 22.519], [-3.853, -8.858, 22.519], [-2.893, -13.846, 22.519], [-7.213, -14.678, 22.519], [-7.693, -12.184, 22.519], [-6.733, -17.172, 22.519], [-4.333, -14.124, 24.523], [-4.813, -11.63, 24.523], [-5.293, -9.135, 24.523], [-2.413, -12.461, 24.523], [-2.893, -9.967, 24.523], [-3.373, -7.473, 24.523], [-6.253, -15.786, 24.523], [-6.733, -13.292, 24.523], [-7.213, -10.798, 24.523]]}, "work_of_adhesion_is_capped": "The calculated work to part is larger than the metal's own work of cohesion, so the work of adhesion is the latter. The work to part is the interface's, and a margin of under about 0.1 J/m² doesn't settle which would break first.", "notes_on_the_results": {"warnings": ["By PET-MAD's energies of known phases, these two would react, by 0.26 eV an atom. This is their contact before any new phase has grown."]}, "run_times": ["search of a film's placings with PET-MAD (92 atoms): 48 s on 16 vCPUs (AMD EPYC).", "r²SCAN+rVV10 relaxation of a slab, 5 runs (36 to 92 atoms): 76 to 914 s each on 16 vCPUs (AMD EPYC, Intel Xeon)."]}